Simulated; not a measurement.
{"formula": "ScHf3Mo8", "space_group": "R3m", "property": "optical response and colour of a metal", "method": {"name": "r²SCAN", "program": "dft", "known_error": "In our tests on 21 metals, its reflectance near 633 nm missed the measured one by 4 percentage points in the median, but by 19 to 28 in copper, TiN and AuAl₂, and in an earlier test by 38 in VN."}, "notes": ["The spectrum is that of independent particles, without local fields or spin–orbit coupling. The free electrons' damping isn't calculated, but taken as 0.1 eV. The transitions between bands are smeared by 0.1 eV, and their lifetimes, which would smooth peaks and dips, are left out.", "A reflectance is a flat surface's at normal incidence, and the colour is that of its mirror reflection in daylight. They and ε are means over polarisations. The film is free-standing and has that mean ε, and the sunlight is AM1.5G. The sphere is far smaller than the wavelength, and a value for a range is a mean over photon energy.", "The lowest plasmon is taken as the first energy at which ε₁ rises through zero with an ε₂ under 2, or under 5 if that zero is sharp. The strongest peak of energy loss can lie far higher. Over 8 eV ε₁ often grazes zero, so the plasmon can be many eV wide, and another zero could have counted. Its energy hasn't been tested against measurement."], "structure": {"cell": {"a": 5.338, "c": 26.152}, "sites": [["Sc", "3a", 0, 0, 0], ["Hf", "3a", 0, 0, 0.1253], ["Hf", "3a", 0, 0, 0.5003], ["Hf", "3a", 0, 0, 0.625], ["Mo", "3a", 0, 0, 0.3127], ["Mo", "3a", 0, 0, 0.8127], ["Mo", "9b", 0.1666, 0.8334, 0.8958], ["Mo", "9b", 0.1665, 0.8335, 0.3961]], "relaxed_in": "r²SCAN", "starting_structure": "a guess, made by putting other elements into another crystal's structure, and relaxing or resizing it with learned potentials"}, "values": {"unscreened_plasma_energy_of_free_electrons_eV": 4.92, "least_unscreened_plasma_energy_over_polarisations_eV": 4.73, "polarisation_of_plasmon_and_onset": "none, as they are those of the mean ε", "lowest_plasmon_eV": 12.76, "interband_onset_eV": null, "reflectance_percent": {"450 nm": 62, "550 nm": 66, "633 nm": 64, "650 nm": 64}, "permittivity_at_633_nm": {"ε1": -0.42, "ε2": 40}, "interband_ε2": {"0.5 eV": 43, "0.75 eV": 38, "1 eV": 46, "1.25 eV": 44, "1.5 eV": 45, "2 eV": 39, "3 eV": 22, "5 eV": 11}, "plasmonic_quality_−ε1/ε2_at_633_nm": 0.01, "colour_CIELAB": {"L*": 85, "a*": -3, "b*": 3, "C*": 4}, "sunlight_absorbed_by_an_opaque_piece_percent": 35, "daylight_through_a_10_nm_film_percent": 10, "width_of_hyperbolic_range_eV": 0.0, "absorption_of_a_small_sphere_in_water_um2_per_um3": {"400 to 700 nm": 9.2, "700 to 1350 nm": 3.0}, "mean_interband_ε2_from_800_to_2500_nm": 43}, "ground_state": {"method": "r²SCAN", "program": "dft", "energy_above_hull_meV_per_atom": 3, "magnetic_order": "none"}, "notes_on_the_results": {"notes": ["The free electrons' plasma energy is 4.92 eV (5.0 across c and 4.7 along c). The mean ε₁ first rises through zero at 0.77 eV, but with an ε₂ of 44 that is too damped to count as a plasmon. The lowest zero that is sharp, or has little loss, is the plasmon at 12.76 eV.", "Up to 8 eV, the mean ε₂ of the transitions between bands has a local peak of 12 at 5.4 eV. It is already over 1 at 0.3 eV, the lowest energy that is looked at, so no onset is given. A clear window, in which it stays under 1 just above the plasmon, is looked for only where the plasmon lies under 5 eV.", "The absorption of a small sphere of it in water has no strong, clear peak between 0.5 and 5 eV, but rises to 49 μm² per μm³ by 5 eV. The sphere's plasmon needs ε₁ near −3.5 and a small ε₂."]}, "run_times": {"this_property": ["r²SCAN single point with independent-particle optics (12 atoms, 256 k-points, 227 bands, k·p interpolation between the k-points): 3.8 min on 4 vCPUs (AMD EPYC)."]}}